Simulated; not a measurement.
{"formula": "Sr4As2Te", "space_group": "Fd-3m", "property": "surface energy and band edges", "of": {"face": "(1 1 0)", "terminations": ["Sr, with As at 0.31 Å beneath it as cut", "Sr2AsTe, with Sr at 2.02 Å beneath it as cut"]}, "method": {"name": "r²SCAN+rVV10 on a slab", "program": "dft"}, "notes": ["The cut breaks 6.5 Sr–As (3.10 Å) and 1.6 Sr–Te (3.24 Å) bonds per nm², for the two new faces together.", "The slab's two sides differ, so its energy and stress are their means, and any pair of numbers is in the order of the terminations.", "The slab is bare and stoichiometric. A learned potential (PET-OMat) chose its cut.", "The values leave out spin–orbit coupling.", "The remaining notes are on the crystal's structure and ground state.", "The gap in r²SCAN+rVV10 is typically 20 to 30% too narrow, by our tests."], "caution": "Some of these results are doubtful; see the notes after them.", "values": {"mean_surface_energy_J_per_m2": null, "ionisation_energy_eV": null, "electron_affinity_eV": null}, "structure": {"origin_choice": 2, "cell": {"a": 13.2}, "sites": [["Sr", "32e", 0.2333, 0.2333, 0.2333], ["As", "16c", 0, 0, 0], ["Te", "8b", 0.375, 0.375, 0.375]], "relaxed_in": "r²SCAN+rVV10", "starting_structure": "a calculated one from the Alexandria database", "slab": {"atoms": 70, "thickness_A": 23.3, "surface_cell": {"a": 9.33, "b": 13.2, "gamma": 90.0}}}, "ground_state": {"method": "r²SCAN+rVV10", "program": "dft", "energy_above_hull_meV_per_atom": 102, "magnetic_order": "none"}, "notes_on_the_results": {"notes": ["As cut, the slab has an electric field inside, from a polar cut or from charge that passes between its sides, and it wasn't relaxed. Another termination of this face needn't have one. Such a field tilts a slab's levels, and makes its energy depend on its thickness. So its figures are unreliable, and none is given as a value.", "The remaining notes are on the crystal's structure and ground state.", "The crystal's relaxation began in space group I4_1/amd with 14 atoms in the primitive cell, and ended within 0.03 Å of the higher symmetry of space group Fd-3m."], "on_the_method": {"known_error": "None applies, since it gives no value."}}, "run_times": {"this_property": ["The learned potential PET-OMat, first guess at the structure, which DFT may not use (14 atoms): 8 s on 4 vCPUs (AMD EPYC).", "The learned potential PET-OMat, screening and relaxations of candidate slabs, 3 runs (at most 128 atoms): from 1.9 min (1 face) to 8.4 min (7 faces) on 16 vCPUs (AMD EPYC), summing to 13 min.", "r²SCAN+rVV10 single point, 22 runs: from 17 s (14 atoms, 324 k-points) to 9.1 min (70 atoms, 30 k-points, cell with vacuum) on 16 vCPUs, summing to 54 min.", "r²SCAN+rVV10 single point, 4 runs (14 atoms): from 25 s (36 k-points) to 71 s (72 k-points) on 4 vCPUs (Intel Xeon), summing to 2.9 min.", "r²SCAN+rVV10 relaxation in a fixed cell, 6 runs (cell with vacuum): from 54 s (56 atoms, 2 k-points, 5 steps) to 18 min (84 atoms, 6 k-points, 22 steps) on 16 vCPUs (Intel Xeon), summing to 44 min.", "r²SCAN+rVV10 single point with band energies, 2 runs (84 atoms, cell with vacuum): 5.9 min (6 k-points, bands at 10 k-points) and 11 min (24 k-points, bands at 14 k-points) on 16 vCPUs (Intel Xeon).", "r²SCAN+rVV10 single point with band energies (14 atoms, 16 k-points, bands at 1 k-point): 14 s on 4 vCPUs (Intel Xeon).", "HSE06 single point with band energies (14 atoms, 16 k-points, bands at 1 k-point): 32 s on 16 vCPUs (Intel Xeon).", "HSE06 single point, 2 runs (56 atoms, cell with vacuum): 2.5 min (2 k-points) and 16 min (6 k-points) on 16 vCPUs (Intel Xeon).", "Together these used 39 vCPU-hours.", "These runs were for 7 cuts of its faces together."]}}